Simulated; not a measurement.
{"formula": "MgPd9In2", "space_group": "P4/mmm", "property": "orbital make-up of the electronic states", "method": {"name": "r²SCAN, with Löwdin's projections of the states", "program": "our DFT code", "known_error": "In our tests on 61 crystals, our DFT code and VASP agreed within 0.05 eV on a centre and 1 point on a share nine times in ten, but another choice of orbitals often changes a share by 10 to 60% of itself, and typically moves a centre by 0.1 eV, or by 0.3 for an early metal's d and 0.7 for a metal's p."}, "notes": ["Our DFT code projects the states on free atoms' orbitals, made orthogonal by Löwdin's method, and our own script averages over energy, so counts and shares are approximate.", "A shell's centre is the mean energy of the middle 80% of its filled states, over all its element's atoms, and its marks are the means around their 10% and 90% points. Its count includes its share of the bonds, so a formally empty shell has one too.", "Energies are from the Fermi level, and states are counted down to −12 eV, or −17 for In 5s and In 5p. A shell may have gaps between its marks, so its centre is a mean and needn't be a level. Weight in a distant band can pull a mark far out, and the centre too.", "Densities of states are of both spins, and are converged to about 5%, except beside narrow peaks and in dips. Those at the Fermi level are averaged over about 0.1 eV, so beside a steep edge they take in its tail.", "The rest of the states lies in shells that aren't named, such as most elements' outer s, or in no orbital, as between the atoms. Most metals' empty p shells aren't projected on, so their neighbours' counts and shares take in part of that weight.", "These states are calculated without spin–orbit coupling, which would split In 5p."], "values": {"filled_shells": {"Pd 4d": {"electrons_per_atom": 9.4, "centre_eV": -2.5, "lower_mark_eV": -4.2, "upper_mark_eV": -0.8}, "In 5s": {"electrons_per_atom": 1.1, "centre_eV": -5.96, "lower_mark_eV": -7.8, "upper_mark_eV": -0.5}, "In 5p": {"electrons_per_atom": 1.9, "centre_eV": -3.63, "lower_mark_eV": -5.6, "upper_mark_eV": -1.1}}, "states_at_the_fermi_level_per_eV_per_atom": 0.87, "mean_states_per_eV_per_atom_in_ranges_from_the_fermi_level": {"−1.5 to 0 eV": 1.37, "−0.3 to 0 eV": 1.09, "0 to 0.3 eV": 0.55, "0 to 1.5 eV": 0.27}, "shares_at_the_fermi_level_percent": {"Pd 4d": 77, "In 5s": 5, "In 5p": 3, "the rest": 15}, "states_at_the_fermi_level_per_eV_per_atom_of_its_element": {"Pd 4d": 0.9, "In 5s": 0.24, "In 5p": 0.18}}, "structure": {"cell": {"a": 3.977, "c": 11.929}, "sites": [["Mg", "1a", 0, 0, 0], ["Pd", "1c", 0.5, 0.5, 0], ["Pd", "2e", 0, 0.5, 0.5], ["Pd", "2h", 0.5, 0.5, 0.331], ["Pd", "4i", 0, 0.5, 0.1629], ["In", "2g", 0, 0, 0.331]], "relaxed_in": "r²SCAN", "starting_structure": "a calculated one from the Alexandria database"}, "ground_state": {"method": "r²SCAN", "program": "our DFT code", "energy_above_hull_meV_per_atom": 27, "magnetic_order": "none"}, "notes_on_the_results": {"notes": ["Within 1.5 eV of the Fermi level the density of states, per eV and atom and averaged over about 0.1 eV, is highest (2.85) at the lower end of that range. Within 1.5 eV of the Fermi level it is lowest (0.15) at +0.90 eV."]}, "run_times": {"this_property": ["Our DFT code, r²SCAN single point with density of states (12 atoms, 243 k-points, 1,734-point k-mesh for the density of states): 29 s on 16 vCPUs (Intel Xeon)."]}}